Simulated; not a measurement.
{"formula": "In", "space_group": "P6_3/mmc", "property": "electric field gradients and quadrupole couplings", "method": {"name": "r²SCAN", "program": "dft", "known_error": "In our tests on 74 crystals, 83 quadrupole couplings of various elements lay typically 10% from the measured ones, and within 25% four times in five, though small ones can be far off."}, "notes": ["The gradients are for atoms at rest. Vzz is the tensor's principal value of largest size. A coupling is the size of eQVzz/h, for the isotope's tabulated quadrupole moment Q (Stone, IAEA, INDC(NDS)-0833, 2021). A site's number counts its element's sites in the structure's order.", "Spin–orbit coupling is left out, which can move the gradients at and beside In. In our tests it moved some heavy elements' by next to nothing, and Bi's in Bi₂Se₃ by over half."], "caution": "Some of these results are doubtful; see the notes after them.", "structure": {"cell": {"a": 3.315, "c": 11.058}, "sites": [["In", "2a", 0, 0, 0], ["In", "2c", "1/3", "2/3", 0.25]], "relaxed_in": "r²SCAN", "starting_structure": "a calculated one from the Open Quantum Materials Database"}, "values": {"sites": {"In1": {"Vzz_1e21_V_per_m2": 1.04, "asymmetry": 0.0, "Vzz_axis": "along c", "isotope": "115In", "quadrupole_coupling_size_MHz": 19.3, "highest_NQR_line_MHz": 3.22}, "In2": {"Vzz_1e21_V_per_m2": 0.63, "asymmetry": 0.0, "Vzz_axis": "along c", "isotope": "115In", "quadrupole_coupling_size_MHz": 11.8, "highest_NQR_line_MHz": 1.97}}}, "ground_state": {"method": "r²SCAN", "program": "dft", "energy_above_hull_meV_per_atom": 4, "magnetic_order": "none"}, "notes_on_the_results": {"notes": ["At In1, a coarser mesh of k-points changes the gradient by 12%.", "At In2, a coarser mesh of k-points changes the gradient by 6%.", "By Löwdin's projections, In1's p orbital along the axis of Vzz holds 0.54 electrons, and the two across it 0.56 each on average; In2's p orbital along the axis of Vzz holds 0.56 electrons, and the two across it 0.57 each on average. These counts move charge from anions to cations, so they compare only between sites with like neighbours, and to about 0.03 electron. In our tests an imbalance of under 0.2 electron followed the gradient poorly.", "The remaining notes are on the crystal's structure and ground state.", "r²SCAN puts another form of this element lower, and its energy above the hull is measured from that."]}, "run_times": {"this_property": ["r²SCAN single point with electric field gradients (4 atoms, 11,560 k-points): 10 s on 16 vCPUs (AMD EPYC).", "r²SCAN single point with electric field gradients (4 atoms, 5,000 k-points): 20 s on 4 vCPUs (AMD EPYC).", "r²SCAN single point (4 atoms, 2,400 k-points): 16 s on 4 vCPUs (AMD EPYC).", "Together these used 5.1 vCPU-minutes."]}}